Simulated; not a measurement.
{"formula": "Sr6Au3N", "space_group": "P2_1/c", "property": "band gap", "method": {"name": "HSE06, without phonons or spin–orbit coupling, but for the values that name the coupling", "program": "dft", "known_error": "In our tests HSE06 closed several narrow gaps, of up to 0.3 eV, and an optical one of 0.75 eV. A zero can also be false where the real crystal has a lower symmetry."}, "notes": ["The calculation keeps the crystal's symmetry, so it could miss a gap that needs orbitals or charges to order, or atoms to pair."], "values": {"band_gap_eV": 0.0, "band_gap_with_spin_orbit_eV": 0.0}, "structure": {"cell": {"a": 7.327, "b": 8.023, "c": 12.793, "beta": 123.48}, "sites": [["Sr", "4e", 0.1477, 0.1667, 0.4424], ["Sr", "4e", 0.2806, 0.7104, 0.4375], ["Sr", "4e", 0.3998, 0.0369, 0.2721], ["Au", "2a", 0, 0, 0], ["Au", "4e", 0.2016, 0.0993, 0.7442], ["N", "2d", 0.5, 0, 0.5]], "relaxed_in": "r²SCAN", "starting_structure": "a calculated one from the Alexandria database"}, "ground_state": {"method": "r²SCAN", "program": "dft", "energy_above_hull_meV_per_atom": 47, "band_gap_eV": 0.0, "band_gap_with_spin_orbit_eV": 0.0, "magnetic_order": "none"}, "notes_on_the_results": {"notes": ["When HSE06 is made self-consistent with spin–orbit coupling, there is still no gap."]}, "run_times": {"this_property": ["HSE06 single point with band energies (20 atoms, 30 k-points, bands at 15 k-points): 74 s on 32 vCPUs (Intel Xeon).", "r²SCAN+SOC single point with band energies (20 atoms, 54 k-points, with a search for the band edges over many further k-points): 2.7 min on 16 vCPUs (Intel Xeon).", "HSE06+SOC single point with band energies (20 atoms, 30 k-points, bands at 4 k-points): 38 min on 8 vCPUs (Intel Xeon).", "Together these used 6.5 vCPU-hours."]}}